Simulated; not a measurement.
{"formula": "EuCuSb", "space_group": "P6_3/mmc", "property": "optical response and colour of a metal", "method": {"name": "r²SCAN", "program": "dft", "known_error": "In our tests on 21 metals, its reflectance near 633 nm missed the measured one by 4 percentage points in the median, but by 19 to 28 in copper, TiN and AuAl₂, and in an earlier test by 38 in VN."}, "notes": ["The spectrum is that of independent particles, without local fields or spin–orbit coupling. The free electrons' damping isn't calculated, but taken as 0.1 eV. The transitions between bands are smeared by 0.1 eV, and their lifetimes, which would smooth peaks and dips, are left out.", "A reflectance is a flat surface's at normal incidence, and the colour is that of its mirror reflection in daylight. They and ε are means over polarisations. The film is free-standing and has that mean ε, and the sunlight is AM1.5G. The sphere is far smaller than the wavelength, and a value for a range is a mean over photon energy.", "r²SCAN puts the filled d bands of Cu too high, so any transitions from them begin too low, in a true metal by some tenths of an eV. These are the figures of the magnetic order that is given, and can change much with that order. The plasma energy and colour can be far off if the moments are false. r²SCAN misplaces the f levels of Eu, so the transitions from or to them are unreliable.", "The lowest plasmon is taken as the first energy at which ε₁ rises through zero with an ε₂ under 2, or under 5 if that zero is sharp. The strongest peak of energy loss can lie far higher. Over 8 eV ε₁ often grazes zero, so the plasmon can be many eV wide, and another zero could have counted. Its energy hasn't been tested against measurement.", "The remaining notes are on the crystal's structure and ground state.", "r²SCAN puts Eu's filled 4f levels too high, which narrows the gap of a compound of divalent Eu or closes it, and its volume can be 5% too small.", "r²SCAN can choose the wrong magnetic order in a metal."], "caution": "The crystal's structure or ground state is in some doubt; see the notes after the results.", "values": {"unscreened_plasma_energy_of_free_electrons_eV": 1.55, "least_unscreened_plasma_energy_over_polarisations_eV": 0.83, "polarisation_of_plasmon_and_onset": "across c", "lowest_plasmon_eV": 12.86, "interband_onset_eV": null, "reflectance_percent": {"450 nm": 46, "550 nm": 52, "633 nm": 46, "650 nm": 45}, "permittivity_at_633_nm": {"ε1": 20, "ε2": 14}, "interband_ε2": {"0.5 eV": 18, "0.75 eV": 9.5, "1 eV": 5.7, "1.25 eV": 2.5, "1.5 eV": 2.5, "2 eV": 16, "3 eV": 8.9, "5 eV": 7.4}, "colour_CIELAB": {"L*": 76, "a*": -5, "b*": 5, "C*": 7}, "sunlight_absorbed_by_an_opaque_piece_percent": 60, "daylight_through_a_10_nm_film_percent": 20, "width_of_hyperbolic_range_eV": 0.0, "absorption_of_a_small_sphere_in_water_um2_per_um3": {"400 to 700 nm": 14, "700 to 1350 nm": 2.2}, "mean_interband_ε2_from_800_to_2500_nm": 6.8}, "structure": {"cell": {"a": 4.464, "c": 8.569}, "sites": [["Eu", "2a", 0, 0, 0], ["Cu", "2c", "1/3", "2/3", 0.25], ["Sb", "2d", "1/3", "2/3", 0.75]], "relaxed_in": "r²SCAN", "starting_structure": "a calculated one from the Materials Project"}, "ground_state": {"method": "r²SCAN", "program": "dft", "energy_above_hull_meV_per_atom": 0, "magnetic_order": "ferromagnetic"}, "notes_on_the_results": {"notes": ["The free electrons' plasma energy is 1.55 eV (1.8 across c and 0.8 along c). The plasmon is given for light polarised across c, where the crystal conducts best. That polarisation's ε₁ first rises through zero at 0.54 eV, but with an ε₂ of 17 that is too damped to count as a plasmon. The lowest zero that is sharp, or has little loss, is the plasmon at 12.86 eV.", "Up to 8 eV, the mean ε₂ of the transitions between bands has local peaks of 24 at 2.2 eV and 11 at 4.1 eV. For light polarised across c, the ε₂ of the transitions between bands is already over 1 at 0.3 eV, the lowest energy that is looked at, so no onset is given. A clear window, in which it stays under 1 just above the plasmon, is looked for only where the plasmon lies under 5 eV.", "At 633 nm, depending on the polarisation, it reflects 48% across c and 43% along c, a contrast of 5 points.", "The absorption of a small sphere of it in water has no strong, clear peak between 0.5 and 5 eV, but rises to 54 μm² per μm³ by 5 eV. The sphere's plasmon needs ε₁ near −3.5 and a small ε₂.", "From 4.33 eV to 5.94 eV, ε₁ is negative for one polarisation and positive for another, and that is the widest of several such stretches. But to count as hyperbolic it has to be larger in size than ε₂ in both, and no such range is 0.05 eV wide. Within that stretch it comes nearest at 5.16 eV, where ε is −1.3 + 7.4i across c and 2.7 + 5.8i along c.", "The remaining notes are on the crystal's structure and ground state.", "Spin–orbit coupling takes the ground state's density of states at the Fermi level from 0.26 to 0.55 per eV per atom. So large a change may come from a sharp peak, and is then unreliable."]}, "run_times": {"this_property": ["r²SCAN single point with independent-particle optics (6 atoms, 726 k-points, 66 empty bands, spin-polarised): 24 min on 4 vCPUs (AMD EPYC)."]}}